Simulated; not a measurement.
{"formula": "CuMnFeTe4", "space_group": "P4_122", "property": "magnetic moments under pressure", "method": {"name": "r²SCAN, from cells of slightly less and more volume with the shape and atoms relaxed, at 0 K", "program": "dft", "known_error": "In our tests of r²SCAN on three strongly magnetic metals, the net moment's fall with pressure was within 12% of the measured one in two of them, but three times too small in YFe₂, and in 29 crystals whose d ln m/d ln V was 1 or more, another meta-GGA found no magnetic order in half, and typically differed by a factor of two in the rest."}, "notes": ["The values leave out spin–orbit coupling.", "The remaining notes are on the crystal's structure and ground state.", "r²SCAN can give a metal moments that are too large, or that the real one lacks, and can choose the wrong order."], "structure": {"cell": {"a": 7.904, "c": 11.179}, "sites": [["Cu", "4c", 0.2531, 0.2531, 0.375], ["Mn", "4a", 0, 0.2503, 0], ["Fe", "4b", 0.5, 0.2511, 0], ["Te", "8d", 0.0128, 0.255, 0.7535], ["Te", "8d", 0.255, 0.4879, 0.9908]], "relaxed_in": "r²SCAN", "starting_structure": "a calculated one from the Open Quantum Materials Database"}, "values": {"log_moment_slope_with_log_volume": 0.89, "hydrostatic_bulk_modulus_GPa": 56.0}, "ground_state": {"method": "r²SCAN", "program": "dft", "energy_above_hull_meV_per_atom": 54, "magnetic_order": "ferromagnetic"}, "notes_on_the_results": {"notes": ["With 2% less and more volume (steps of 0.02 in ln V), and the shape and atoms relaxed, in the same magnetic order, the pressure changes by +1.16 and −1.08 GPa, which is a bulk modulus of 56.0 GPa. Each 1% of volume changes a by 0.33% and c by 0.35%.", "The integral of the spin density's size, which is 1.13 μB per atom, changes by −1.82% when squeezed and by +1.74% when stretched, so d ln m/d ln V is 0.89. The net moment changes by −0.036 and +0.032 μB per formula unit."]}, "run_times": {"this_property": ["r²SCAN relaxation in a fixed cell, 5 runs (28 atoms, 150 k-points, spin-polarised): from 3.0 min (2 steps) to 6.7 min (3 steps) on 16 vCPUs (Intel Xeon), summing to 25 min."]}}